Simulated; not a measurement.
{"formula": "BaCaMg", "space_group": "I4mm", "property": "magnetic ground state among collinear orders", "method": {"name": "r²SCAN", "program": "dft", "known_error": "On metals with no moment on V to Ni or in an f shell in our tests, it told rightly whether a magnet has a net moment or is an antiferromagnet in 4 of 7, gave moments to 7 of 18 that have no magnetic order, and made weak magnets' moments several times too large. Its competing phases and elements may have used any of our builds. Put on one zero, their energies agreed within 0.13 meV per atom in nine of ten, but about one magnetic run in fifty ended in another state."}, "caution": "Some of these results are doubtful; see the notes after them.", "structure": {"cell": {"a": 4.201, "c": 14.439}, "sites": [["Ba", "2a", 0, 0, 0], ["Ca", "2a", 0, 0, 0.281], ["Mg", "2a", 0, 0, 0.6615]], "relaxed_in": "r²SCAN", "starting_structure": "a calculated one from the Alexandria database"}, "values": {"magnetic_order": "ferromagnetic", "kind_of_order_is_decided_in_this_method": false, "net_moment_μB_per_formula_unit": 0.12, "magnetisation_T": 0.011, "spin_polarisation_at_fermi_level_percent": -21, "list_of_orders": [{"order": "parallel spins", "energy_meV_per_magnetic_atom": 0}, {"order": "no moments", "energy_meV_per_magnetic_atom": 2.2}]}, "ground_state": {"method": "r²SCAN", "program": "dft", "energy_above_hull_meV_per_atom": 40}, "notes_on_the_results": {"notes": ["By their coarse meshes of k-points, the list's energies can be several meV off.", "The polarisation is averaged over about 0.1 eV, and is negative since it favours the minority spin.", "The magnetic order is undecided, since the lowest states are too close to rank with confidence. The values are for one of them. The moment lies between the atoms. DFT often gives a metal weak moments that the real one lacks, so this one's may not be real.", "No state is clearly lower than this one, of those found from five collinear starts. The list's distances and energies, per Ca or Mg atom, are from rougher runs with fewer k-points, on the structure relaxed from parallel spins. With the two compared states relaxed and with the full k-points, the best other state lies 2.0 meV per Ca or Mg atom higher. One rougher run, whose opposed spins are slight within the atomic spheres, ended 1.0 meV per Ca or Mg atom below parallel spins, and isn't counted among the other states."]}}